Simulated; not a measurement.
{"formula": "Pb4Zr3TiO12", "space_group": "Cm", "property": "Seebeck coefficient against doping and temperature", "of": {"carriers": "holes"}, "method": {"name": "Boltzmann equation at a constant relaxation time, on r²SCAN's bands with spin–orbit coupling", "program": "The DFT code and BoltzTraP2 26.3.1", "known_error": "In our only tests with gaps over 1 eV in r²SCAN, on three oxides and TiCoSb, whose gaps reach 2.2 eV, it fell short of all 14 measured coefficients, typically by a third. Our checks add no k-points between the lines that a note describes, so a value can occasionally be off by several times what they show, above all where many bands cross near an edge, as in a supercell."}, "notes": ["Each mass is that of one parabolic band with as many holes and the same conductivity or Seebeck coefficient.", "The values without an axis are for grains of all orientations side by side. In so low a symmetry the axes are the conductivity's principal ones, which are found anew at each doping and temperature.", "While one sign of carrier conducts, the coefficient depends on how the relaxation time changes with energy, and not on its length. The second set of values has scattering in proportion to the density of states, which in doped crystals missed measurements by more, nearly always falling short, and sometimes had the wrong sign.", "Doping only moves the Fermi level in the static crystal's bands, which is crude at 10²¹ per cm³. Phonon drag and polarons are left out, and whether the crystal can be so doped or so heated isn't calculated.", "The remaining notes are on the crystal's structure and ground state.", "In a wide-gap oxide of Ti, V, Nb, Ta, Mo or W, the gap in r²SCAN is typically 0 to 15% below the measured edge of absorption, by our tests.", "With spin–orbit coupling a gap in r²SCAN is usually too narrow, so it needn't be nearer the real one than the gap without."], "caution": "Some of these results are doubtful; see the notes after them.", "structure": {"cell": {"a": 11.717, "b": 11.62, "c": 4.187, "beta": 91.04}, "sites": [["Pb", "2a", 0, 0, 0], ["Pb", "2a", 0.4882, 0, 0.0007], ["Pb", "4b", 0.2388, 0.2431, 0.9941], ["Zr", "2a", 0.7169, 0, 0.5518], ["Zr", "4b", 0.4684, 0.2524, 0.5506], ["Ti", "2a", 0.2217, 0, 0.5313], ["O", "2a", 0.2031, 0, 0.1003], ["O", "2a", 0.697, 0, 0.0725], ["O", "4b", 0.0772, 0.3811, 0.5991], ["O", "4b", 0.085, 0.1171, 0.6028], ["O", "4b", 0.324, 0.1224, 0.5955], ["O", "4b", 0.3277, 0.3656, 0.5997], ["O", "4b", 0.4475, 0.2468, 0.0699]], "relaxed_in": "r²SCAN", "starting_structure": "a calculated one from the Open Quantum Materials Database"}, "values": {"net_doping_per_cm3": [1e+18, 1e+19, 1e+20, 1e+21], "seebeck_coefficient_microvolt_per_K": {"300 K": [569, 371, 185, 65], "600 K": [672, 474, 281, 120], "900 K": [734, 536, 340, 162]}, "seebeck_coefficient_with_scattering_by_density_of_states_microvolt_per_K": {"300 K": [512, 315, 131, 27], "600 K": [599, 401, 208, 52], "900 K": [654, 456, 261, 84]}, "seebeck_coefficient_by_axis_microvolt_per_K": {"best conducting": {"300 K": [566, 369, 180, 61], "600 K": [664, 466, 273, 116], "900 K": [728, 530, 334, 159]}, "second": {"300 K": [563, 365, 179, 69], "600 K": [665, 467, 275, 125], "900 K": [734, 536, 341, 166]}, "third": {"300 K": [585, 388, 208, 65], "600 K": [697, 499, 303, 118], "900 K": [745, 546, 349, 161]}}, "conductivity_over_relaxation_time_1e18_per_ohm_m_s": {"300 K": [0.029, 0.29, 2.9, 27], "600 K": [0.028, 0.28, 2.7, 24], "900 K": [0.024, 0.24, 2.4, 21]}, "conductivity_over_relaxation_time_by_axis_1e18_per_ohm_m_s": {"best conducting": {"300 K": [0.038, 0.38, 3.8, 31], "600 K": [0.035, 0.35, 3.4, 28], "900 K": [0.029, 0.29, 2.8, 24]}, "second": {"300 K": [0.032, 0.32, 3.2, 28], "600 K": [0.029, 0.29, 2.8, 25], "900 K": [0.024, 0.24, 2.4, 22]}, "third": {"300 K": [0.017, 0.17, 1.8, 22], "600 K": [0.02, 0.2, 2.0, 20], "900 K": [0.019, 0.19, 1.9, 17]}}, "fermi_level_below_the_valence_band_top_eV": {"300 K": [-0.1, -0.04, 0.03, 0.18], "600 K": [-0.27, -0.15, -0.02, 0.16], "900 K": [-0.46, -0.28, -0.1, 0.12]}, "conductivity_mass_in_electron_masses": {"300 K": [0.98, 0.97, 0.96, 1.0], "600 K": [1.0, 1.0, 1.0, 1.2], "900 K": [1.2, 1.2, 1.2, 1.4]}, "seebeck_mass_in_electron_masses": {"300 K": [1.8, 1.8, 1.8, 2.2], "600 K": [2.0, 2.0, 2.0, 2.2], "900 K": [2.2, 2.2, 2.2, 2.3]}, "highest_power_factor_over_relaxation_time_1e10_W_per_m_K2_s": {"300 K": 12, "600 K": 35, "900 K": 55}, "doping_at_that_power_factor_per_cm3": {"300 K": 5e+20, "600 K": 8e+20, "900 K": 1e+21}, "seebeck_coefficient_at_that_power_factor_microvolt_per_K": {"300 K": 91, "600 K": 133, "900 K": 162}, "with_a_coefficient_of_at_least_100_microvolt_per_K": {"highest_power_factor_over_relaxation_time_1e10_W_per_m_K2_s": {"300 K": 12}, "doping_at_that_power_factor_per_cm3": {"300 K": 4e+20}, "seebeck_coefficient_at_that_power_factor_microvolt_per_K": {"300 K": 102}}, "gap_of_these_bands_eV": 3.11}, "ground_state": {"method": "r²SCAN", "program": "dft", "energy_above_hull_meV_per_atom": 34, "magnetic_order": "none"}, "notes_on_the_results": {"notes": ["The bands have a gap of 3.11 eV, against a gap of 3.36 eV without spin–orbit coupling.", "Within 0.3 eV of their top, the valence bands have maxima at Γ (one valley, shared by 2 bands), at the zone-boundary point k = (0, 0, 0.5) (one valley, 0.10 eV lower) and at the zone-boundary point k = (0, 0, 0.5) (one valley, 0.25 eV lower). Here k is in the reciprocal axes of the conventional cell. Valleys with a barrier of under 15 meV between them count as one. Where two bands cross, the interpolation can make the crossing look like a valley.", "The sums count the calculated bands' states within 1.2 eV of the band edges, with BoltzTraP2's limit on the Fermi function's argument (fd._FD_XMAX) set to 60. For the second set, our script finds the mean squared velocity at each energy in bins of 0.005 meV, on up to eight randomly shifted k-meshes.", "BoltzTraP2 interpolated the bands from 3,622 k-points that symmetry leaves distinct, and misses further points near the edges by about 1 meV. The crystal's lattice planes lie up to 8.3 Å apart, so each k-point near a band edge was put on a line of 16 across the zone, at right angles to those planes. As a check, the sums were repeated with lines of half as many, with other random shifts. That changes the given tables of Seebeck coefficients and conductivities by 1% or less, with a coefficient's size taken as at least 86 μV/K and at most 500.", "The highest power factor is sought among the dopings of 10¹⁷ to 10²¹ per cm³ that give the coefficient the carriers' own sign, and leave the Fermi level within 0.5 eV of the gap. At 900 K it is still rising at one of those limits. At 300 K its coefficient is under 100 μV/K in size, so the carriers' own conduction of heat would leave a poor thermoelectric."]}, "run_times": {"this_property": ["r²SCAN+SOC single point with band energies, 20 runs (20 atoms, 40 k-points): from 31 s (bands at 9 k-points) to 19 min (bands at 207 k-points) on 16 vCPUs, summing to 2.0 h.", "BoltzTraP2, band interpolation and Boltzmann transport (20 atoms, 34 bands, 3,622 irreducible k-points): 4.1 min on 16 vCPUs (AMD EPYC).", "BoltzTraP2, band interpolation and Boltzmann transport (20 atoms, 34 bands, 1,754 irreducible k-points): 2.5 min on 4 vCPUs (Intel Xeon).", "BoltzTraP2, band interpolation and search for valleys (20 atoms, 34 bands, 311 irreducible k-points): 12 s on 4 vCPUs (Intel Xeon).", "Together these used 33 vCPU-hours."]}}